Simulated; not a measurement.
{"formula": "Zr2PdIn", "space_group": "P4/mmm", "property": "Bader charges", "method": {"name": "r²SCAN, with Bader's analysis of the density", "program": "our DFT code", "known_error": "In our tests on over 100 crystals, our DFT code's and VASP's mean charges of an element differed by 0.01 e in the median, and by about 0.3 e at most, in perchlorates, where our DFT code's match a calculation with all the electrons."}, "notes": ["A Bader charge is not an oxidation state: in a salt it's usually smaller, and in an alloy it also counts how the atoms share the space.", "Our own script averages the atoms' charges, and gives any maximum of the density on a bond between two like atoms of a non-metal or metalloid to those atoms.", "Electrons between the atoms, as in an electride, count as an atom's unless the density has a maximum there."], "structure": {"cell": {"a": 3.119, "c": 8.25}, "sites": [["Zr", "2g", 0, 0, 0.2285], ["Pd", "1c", 0.5, 0.5, 0], ["In", "1d", 0.5, 0.5, 0.5]], "relaxed_in": "r²SCAN", "starting_structure": "a calculated one from the Alexandria database"}, "values": {"mean_charges_e": {"Zr": 1.14, "Pd": -1.39, "In": -0.89}, "mean_basin_volumes_Å3": {"Zr": 16.5, "Pd": 22.1, "In": 25.2}}, "ground_state": {"method": "r²SCAN", "program": "our DFT code", "energy_above_hull_meV_per_atom": 80, "magnetic_order": "none"}, "run_times": {"this_property": ["Our DFT code, r²SCAN single point with Bader charges (4 atoms, 2,700 k-points): 19 s on 4 vCPUs (AMD EPYC)."]}}